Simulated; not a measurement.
{"formula": "Tb2Os3Si5", "space_group": "P4/mnc", "property": "electric field gradients and quadrupole couplings", "method": {"name": "r²SCAN", "program": "our DFT code", "known_error": "These runs use's own PAW data, which differ from the ground state's."}, "notes": ["The gradients are for atoms at rest. Vzz is the tensor's principal value of largest size. A coupling is the size of eQVzz/h, for the isotope's tabulated quadrupole moment Q (Stone, IAEA, INDC(NDS)-0833, 2021). A site's number counts its element's sites in the structure's order.", "Spin–orbit coupling is left out, which can move the gradients at and beside Os. In our tests it moved some heavy elements' by next to nothing, and Bi's in Bi₂Se₃ by over half.", "In our tests on five metals of lanthanides with 4f in the core, each relaxed in both codes, our DFT code's and VASP's gradients at atoms other than the lanthanide and Pt differed by up to a quarter, and small ones and their asymmetries by more.", "Any hyperfine field from the 4f moments of Tb is left out.", "The remaining notes are on the crystal's structure and ground state.", "Tb is calculated as trivalent, with its 4f electrons held in the core, so their moment and levels are left out. Its PAW file is pslibrary's, regenerated with an added f projector that was set by agreement with VASP.", "The ground state's values with spin–orbit coupling are our DFT code's without it, plus the changes that VASP finds in r²SCAN, since our DFT code can't add it with our PAW files that hold 4f electrons in the core."], "caution": "Some of these results are doubtful; see the notes after them.", "structure": {"cell": {"a": 10.698, "c": 5.679}, "sites": [["Tb", "8h", 0.0715, 0.2356, 0], ["Os", "4d", 0, 0.5, 0.25], ["Os", "8h", 0.3539, 0.6262, 0], ["Si", "4e", 0, 0, 0.2598], ["Si", "8g", 0.1727, 0.6727, 0.25], ["Si", "8h", 0.1795, 0.4752, 0]], "relaxed_in": "r²SCAN", "starting_structure": "a calculated one from the Materials Project"}, "values": {"sites": {"Tb": {"Vzz_1e21_V_per_m2": null}, "Os1": {"Vzz_1e21_V_per_m2": 5.88, "asymmetry": 0.19, "Vzz_axis": "at right angles to c (towards a neighbouring Si)", "isotope": "189Os", "quadrupole_coupling_size_MHz": 122, "highest_NQR_line_MHz": 61.5}, "Os2": {"Vzz_1e21_V_per_m2": -7.5, "asymmetry": 0.75, "Vzz_axis": "at right angles to c (towards a neighbouring Si)", "isotope": "189Os", "quadrupole_coupling_size_MHz": 156, "highest_NQR_line_MHz": 85.0}, "Si1": {"Vzz_1e21_V_per_m2": 3.71, "asymmetry": 0.0}, "Si2": {"Vzz_1e21_V_per_m2": 4.59, "asymmetry": 0.41}, "Si3": {"Vzz_1e21_V_per_m2": -4.8, "asymmetry": 0.39}}}, "ground_state": {"method": "r²SCAN", "program": "our DFT code", "energy_above_hull_meV_per_atom": 0, "magnetic_order_without_4f_moments": "none"}, "notes_on_the_results": {"notes": ["In 10²¹ V/m², Vzz comes out as +10.9 (asymmetry 0.30) at Tb. That isn't given as a value, since the 4f electrons are frozen as a round shell, which leaves out their own gradient.", "By Löwdin's projections in our DFT code, Os1's d orbitals hold 7.24 electrons, and dxy + dx²−y² − (dxz + dyz)/2 − dz² is +0.05, with z along the axis of Vzz; Os2's d orbitals hold 7.25 electrons, and dxy + dx²−y² − (dxz + dyz)/2 − dz² is +0.03, with z along the axis of Vzz. These counts move charge from anions to cations, so they compare only between sites with like neighbours, and to about 0.03 electron. A positive imbalance makes Vzz more positive, but uneven p orbitals, which aren't counted, often outweigh it.", "At Si1, Si2 and Si3, a coarser mesh of k-points may change the gradient by up to a quarter, or by 0.04 × 10²¹ V/m² where it is small.", "We haven't compared a gradient at Os1 and Os2 with measurement, so the known error doesn't cover it.", "The remaining notes are on the crystal's structure and ground state.", "Learned potentials relaxed some other structures of this formula and put them higher, and DFT didn't calculate them, so one may still be lower."]}, "run_times": {"this_property": ["Our DFT code, r²SCAN single point with electric field gradients (40 atoms, 160 k-points): 1.7 min on 4 vCPUs (Intel Xeon).", "Our DFT code, r²SCAN single point with electric field gradients on a coarser k-mesh as a check (40 atoms, 80 k-points): 42 s on 4 vCPUs (Intel Xeon).", "Our DFT code, r²SCAN single point (40 atoms, 160 k-points): 36 s on 16 vCPUs (AMD EPYC).", "Together these used 19 vCPU-minutes."]}}